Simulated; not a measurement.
{"formula": "In2Te3", "space_group": "Imm2", "property": "the gap, split-off energies, and Rashba and valley splittings of an insulator", "method": {"name": "a study of the band edges with spin–orbit coupling, starting from the crystal as relaxed in r²SCAN+rVV10", "program": "dft", "settings": {"functional": "r2SCAN"}, "run_in": "r²SCAN with spin–orbit coupling", "as_run": ["The DFT code calculated the crystal again in r²SCAN with spin–orbit coupling, self-consistently and with no atom moved."], "in_general": "The DFT code finds the band edges self-consistently with spin–orbit coupling, on the ground state's structure. A Rashba or other linear coefficient is half the slope at which the spins' branches part, from where time reversal joins them. In r²SCAN, split-off energies lie typically 5% under the measurements in Carrier and Wei (arXiv:cond-mat/0403409). One giant Rashba splitting matches Sakano's photoemission (arXiv:1205.3005). The gaps are too narrow. The DFT code gives the levels and spins. Our own scripts take their differences and slopes, and take the crystal field out of a split-off energy by Hopfield's model.", "caveats": ["The real crystal is zinc blende with a third of its In sites empty, at random or in a large superstructure. This is a small ordered model of it, in Imm2."]}, "notes": ["The DFT code calculated the crystal again in r²SCAN with spin–orbit coupling, self-consistently and with no atom moved."], "structure": {"cell": {"a": 4.377, "b": 13.18, "c": 6.246}, "sites": [["In", "4d", 0, 0.16, 0], ["Te", "2a", 0, 0, 0.2784], ["Te", "4d", 0, 0.3502, 0.2086]], "relaxed_in": "r²SCAN+rVV10", "starting_structure": "a calculated one from the Materials Project"}, "values": {"band_gap_with_spin–orbit_coupling_in_r²SCAN_in_eV": 0.55, "split-off_energy_of_the_valence_edge_in_r²SCAN_in_eV": null, "spin_splitting_at_the_valence_edge_in_r²SCAN_in_meV": 7, "linear_coefficient_of_the_valence_edge's_spin_splitting_in_r²SCAN_in_eV_Å": 0.42, "share_of_Rashba's_pattern_in_the_valence_edge's_spins_in_r²SCAN_in_%": 82, "share_of_the_valence_edge's_spins_on_one_axis_in_r²SCAN_in_%": 89, "overall_share_of_the_valence_edge's_spins_on_one_axis_in_r²SCAN_in_%": 85, "split-off_energy_of_the_conduction_edge_in_r²SCAN_in_eV": null, "spin_splitting_at_the_conduction_edge_in_r²SCAN_in_meV": 7, "linear_coefficient_of_the_conduction_edge's_spin_splitting_in_r²SCAN_in_eV_Å": 0.5, "share_of_Rashba's_pattern_in_the_conduction_edge's_spins_in_r²SCAN_in_%": 46, "share_of_the_conduction_edge's_spins_on_one_axis_in_r²SCAN_in_%": 100, "overall_share_of_the_conduction_edge's_spins_on_one_axis_in_r²SCAN_in_%": 100, "valley_splitting_of_the_valence_edge_in_r²SCAN_in_meV": 0}, "notes_on_the_results": {"notes": ["Band gap with the coupling: 0.55 eV, indirect, from a point near k = (0, 0.05, 0) to a point near k = (0, 0.02, 0), against 0.58 eV without it. At the conduction edge's k-point the direct gap is only 1.0 meV wider. Here k is in the reciprocal axes of the conventional cell.", "Without the coupling, neither edge is a threefold level that lies clear of the other bands, so no split-off energy is given.", "Spins at the valence edge: the band's two branches lie 7.2 meV apart. The edge lies 0.022 Å⁻¹ from Γ, where time reversal makes them meet, and 2.1 meV higher than the band there. Near Γ they part by 2αk, with a linear coefficient α of 0.42 eV Å along [1 0 0], 0.18 along [0 1 0], and next to nothing at right angles to both. The spins mix Rashba's pattern with Dresselhaus's. Their component along any one axis makes up at most 89% of their squared length, with each direction of k weighted by its splitting squared. By the same measure, Rashba's pattern makes up 82%. But the spin–orbit field that splits the branches keeps less to one axis than the spins do, since they follow it more fully along some axes than along others. The field's share, which is the largest α² over the sum of α² along α's three principal axes, is 85%, and counts as the overall share.", "Spins at the conduction edge: the band's two branches lie 7.4 meV apart. The edge lies 0.007 Å⁻¹ from Γ, where time reversal makes them meet, and 2.0 meV lower than the band there. Near Γ they part by 2αk, with a linear coefficient α of 0.50 eV Å along [0 1 0] and next to nothing across it. The spins keep mostly to one axis, along [1 0 0]. Their component along it makes up 100% of their squared length, with each direction of k weighted by its splitting squared. By the same measure, Rashba's pattern makes up 46%."]}, "run_times": {"this_calculation": ["r²SCAN single point, 2 runs (5 atoms): 7 s (192 k-points) and 11 s (48 k-points) on 4 vCPUs.", "r²SCAN single point with band energies, 2 runs (5 atoms, 135 k-points): 10 s (bands at 15 k-points) and 29 s (bands at 110 k-points) on 4 vCPUs (Intel Xeon).", "r²SCAN+SOC single point with band energies (5 atoms, 72 k-points, with a search for the band edges over many further k-points): 2.7 min on 16 vCPUs (Intel Xeon).", "Together these used 47 vCPU-minutes."]}}